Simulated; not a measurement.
{"formula": "GeS2", "space_group": "P4_2/nmc", "property": "effective masses", "method": {"name": "r²SCAN+rVV10 without spin–orbit coupling or phonons, as the bare bands' conductivity masses, averaged over each edge's carriers at 300 K", "program": "The DFT code and BoltzTraP2 26.3.1", "known_error": "In our tests against HSE06 with spin–orbit coupling, r²SCAN's mean masses were 8% off for the electrons of 12 semiconductors and 13% off for the holes of nine, which were mostly too light."}, "notes": ["A carrier's mass is the harmonic mean over directions.", "The distance to the next band is the least at one k-point, among the states within 0.1 eV of the edge.", "Values are capped at 50 mₑ. A heavier mass is only rough, and the interpolation's noise can make it far too light.", "Coordinates of k are in the reciprocal axes of the conventional cell.", "The remaining notes are on the crystal's structure and ground state.", "A real form can lie above another if it is made at high pressure or temperature. DFT can also misrank two forms, as r²SCAN puts rutile above anatase, and hcp Co above bcc.", "The gap in r²SCAN+rVV10 is typically 20 to 30% too narrow, by our tests."], "caution": "The crystal's structure or ground state is in some doubt; see the notes after the results.", "structure": {"origin_choice": 2, "cell": {"a": 3.476, "c": 11.007}, "sites": [["Ge", "2a", 0.75, 0.25, 0.75], ["S", "4d", 0.25, 0.25, 0.1221]], "relaxed_in": "r²SCAN+rVV10", "starting_structure": "a calculated one from the Materials Project"}, "values": {"electron_mass_mₑ": 0.26, "electron_masses_by_direction_mₑ": {"in the ab plane": 0.23, "along c": 0.33}, "electron_density_of_states_mass_mₑ": 0.25, "effective_density_of_conduction_states_at_300_K_per_cm3": 3.1e+18, "conduction_bottom_at": "Γ", "distance_to_the_next_conduction_band_eV": 0.57, "hole_mass_mₑ": 1.1, "hole_masses_by_direction_mₑ": {"in the ab plane": 0.72, "along c": "over 50"}, "hole_density_of_states_mass_mₑ": 6.5, "effective_density_of_valence_states_at_300_K_per_cm3": 4.1e+20, "valence_top_at": "near k = (0.42, 0, 0.25)", "distance_to_the_next_valence_band_eV": 0.0}, "ground_state": {"method": "r²SCAN+rVV10", "program": "dft", "energy_above_hull_meV_per_atom": 26, "magnetic_order": "none"}, "notes_on_the_results": {"notes": ["Holes, whose edge lies at a point near k = (0.42, 0, 0.25): 0.72 mₑ in the ab plane and 220 along c, with a harmonic mean of 1.08. Their density-of-states mass, with all bands and valleys, is 6.48 mₑ. At the edge's own wavevector, the next band lies 0.13 eV lower. Among the states within 0.1 eV of the edge, that vertical distance falls to zero.", "The remaining notes are on the crystal's structure and ground state.", "The crystal lies 26 meV per atom above another structure of this formula, a measured one (COD 1528803) in space group I-42d, whose strongest bonds, judged by their lengths, form a three-dimensional network."]}, "run_times": {"this_property": ["r²SCAN+rVV10 single point with band energies, 3 runs (6 atoms, 64 k-points): from 7 s (bands at 1 k-point) to 16 s (bands at 169 k-points) on 4 vCPUs (Intel Xeon), summing to 31 s.", "r²SCAN+rVV10 single point with band energies, 4 runs (6 atoms, 64 k-points): from 3 s (bands at 247 k-points) to 9 s (bands at 320 k-points) on 16 vCPUs, summing to 20 s.", "BoltzTraP2, band interpolation and Boltzmann transport (6 atoms, 3 bands, 691 irreducible k-points): 36 s on 4 vCPUs (AMD EPYC).", "Together these used 9.8 vCPU-minutes."]}}